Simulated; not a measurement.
{"formula": "AuAl", "space_group": "P2_1/m", "property": "vacancy", "of": {"defect": "Al vacancy", "site": ["Al", "2e", 0.5475, 0.25, 0.3212], "charge": 0}, "method": {"name": "r²SCAN supercell, relaxed in a fixed cell", "program": "dft", "known_error": "In 25 pure metals the vacancy's energy was 0.3 eV from the measured one on average and up to 1.1 eV off; no alloy or metallic compound was checked, and of magnetic compounds only two oxides, whose O vacancies were 0.3 and 0.9 eV too high."}, "notes": ["It is in a supercell of 48 atoms that repeats every 9.4 Å.", "Its cell was run without spin, so no moment was looked for.", "In the compound the chemical potential of Al is at most its element's, and wherever it is lower, the vacancy costs less by as much.", "An element's sites are numbered in the order in which the structure lists them.", "The values leave out spin–orbit coupling."], "structure": {"cell": {"a": 6.339, "b": 3.378, "c": 6.403, "beta": 92.9}, "sites": [["Au", "2e", 0.1879, 0.25, 0.5068], ["Au", "2e", 0.3084, 0.25, 0.9769], ["Al", "2e", 0.5475, 0.25, 0.3212], ["Al", "2e", 0.9193, 0.25, 0.8196]], "relaxed_in": "r²SCAN", "starting_structure": "a calculated one from the Materials Project"}, "values": {"formation_energy_with_its_atom_put_in_its_element_eV": 1.09, "the_same_with_no_atom_moved_eV": 1.28, "element_as": "fcc Al (space group Fm-3m)", "change_of_net_moment_muB": null}, "ground_state": {"method": "r²SCAN", "program": "dft", "energy_above_hull_meV_per_atom": 0, "magnetic_order": "none"}, "notes_on_the_results": {"notes": ["Of the sites that DFT relaxed, the cheapest is Al1.", "Relaxing moves the nearest atoms: 6 Au by between 0.08 Å inwards and 0.09 Å outwards; 2 Al by 0.14 Å inwards on average.", "A learned potential (PET-OMat) gave DFT its first guesses, and found no other low minimum by pushing the atoms around this vacancy. Also relaxed: Al2, 0.18 eV higher (its largest move is Al's 0.16 Å)."]}, "run_times": {"this_property": ["The learned potential PET-OMat, relaxations of a supercell with a vacancy (47 atoms, 2 defect positions): 37 s on 16 vCPUs (Intel Xeon).", "r²SCAN relaxation in a fixed cell, 3 runs (18 k-points): from 76 s (47 atoms, 3 steps) to 2.5 min (48 atoms, 4 steps) on 16 vCPUs (AMD EPYC), summing to 5.4 min.", "r²SCAN single point, 4 runs: from 21 s (47 atoms, 18 k-points) to 5.5 min (47 atoms, 180 k-points) on 16 vCPUs (AMD EPYC), summing to 6.9 min.", "r²SCAN single point (8 atoms, 108 k-points): 8 s on 4 vCPUs (AMD EPYC).", "Together these used 3.5 vCPU-hours.", "Its runs, timed or not, include those on the perfect crystal, but not any shared ones behind its element's energy."]}}